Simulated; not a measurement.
{"formula": "LaPd4Cu", "space_group": "Cmmm", "property": "electric field gradients and quadrupole couplings", "method": {"name": "r²SCAN", "program": "our DFT code", "known_error": "In our tests on 74 crystals, 83 quadrupole couplings of various elements lay typically 10% from the measured ones, and within 25% four times in five, though small ones can be far off."}, "notes": ["The gradients are for atoms at rest. Vzz is the tensor's principal value of largest size. A coupling is the size of eQVzz/h, for the isotope's tabulated quadrupole moment Q (Stone, IAEA, INDC(NDS)-0833, 2021). A site's number counts its element's sites in the structure's order."], "caution": "Some of these results are doubtful; see the notes after them.", "values": {"sites": {"La": {"Vzz_1e21_V_per_m2": 10.0, "asymmetry": 0.06, "isotope": "139La", "quadrupole_coupling_size_MHz": 50.0, "highest_NQR_line_MHz": 10.7}, "Pd1": {"Vzz_1e21_V_per_m2": 8.58, "asymmetry": 0.92, "isotope": "105Pd", "quadrupole_coupling_size_MHz": 137, "highest_NQR_line_MHz": 36.7}, "Pd2": {"Vzz_1e21_V_per_m2": -8.24, "asymmetry": 0.09, "isotope": "105Pd", "quadrupole_coupling_size_MHz": 131, "highest_NQR_line_MHz": 39.4}, "Cu": {"Vzz_1e21_V_per_m2": -3.92, "asymmetry": 0.85, "Vzz_axis": "along b", "isotope": "63Cu", "quadrupole_coupling_size_MHz": 20.9, "highest_NQR_line_MHz": 11.6}}}, "structure": {"cell": {"a": 5.47, "b": 8.789, "c": 4.437}, "sites": [["La", "2a", 0, 0, 0], ["Pd", "4f", 0.25, 0.25, 0.5], ["Pd", "4i", 0, 0.3395, 0], ["Cu", "2c", 0.5, 0, 0.5]], "relaxed_in": "r²SCAN", "starting_structure": "a guess, made by putting other elements into another crystal's structure, and relaxing or resizing it with learned potentials"}, "ground_state": {"method": "r²SCAN", "program": "our DFT code", "energy_above_hull_meV_per_atom": 0, "magnetic_order": "none"}, "notes_on_the_results": {"notes": ["By Löwdin's projections, Cu's d orbitals hold 9.75 electrons, and dxy + dx²−y² − (dxz + dyz)/2 − dz² is +0.02, with z along the axis of Vzz. These counts move charge from anions to cations, so they compare only between sites with like neighbours, and to about 0.03 electron. A positive imbalance makes Vzz more positive, but uneven p orbitals, which aren't counted, often outweigh it.", "The gradient at Pd1 and Pd2 is what is left of large parts that cancel. In our repeats of gradients over 0.3 × 10²¹ V/m² that passed our other checks, our DFT code's and VASP's sizes differed by over a quarter at 3 of 36 sites of Pd and 12 of 55 of Pt.", "At La, Pd1 and Pd2, a coarser mesh of k-points may change the gradient by up to a quarter, or by 0.04 × 10²¹ V/m² where it is small.", "Where the asymmetry is near 1, Vzz's sign and axis say little.", "The remaining notes are on the crystal's structure and ground state.", "Learned potentials relaxed some other structures of this formula and put them higher, and DFT didn't calculate them, so one may still be lower."]}, "run_times": {"this_property": ["Our DFT code, r²SCAN single point with electric field gradients (6 atoms, 4,032 k-points): 24 s on 16 vCPUs (AMD EPYC).", "Our DFT code, r²SCAN single point with electric field gradients (6 atoms, 1,728 k-points): 31 s on 4 vCPUs (AMD EPYC).", "Our DFT code, r²SCAN single point (6 atoms, 768 k-points): 22 s on 4 vCPUs (AMD EPYC).", "Together these used 9.9 vCPU-minutes."]}}